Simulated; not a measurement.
{"formula": "BaSrGa4", "space_group": "P6/mmm", "property": "relaxed structure and formation energy", "method": {"name": "r²SCAN", "program": "dft", "known_error": "On alloys and other crystals with few anions or none in our tests, it missed measured formation enthalpies by 0.05 eV per atom and volumes by 1.5% on average. Its competing phases and elements may have used one too. Put on one zero, their energies agreed within 0.13 meV per atom in nine of ten, but about one magnetic run in fifty ended in another state."}, "notes": ["A learned potential took the relaxation's first steps, and DFT finished it. No distortion of lower symmetry was looked for, except any that an order of spins or orbitals brings, so the crystal may be unstable against one.", "The hull is built from a list of measured and predicted phases of these elements, in the same method. Most of those were relaxed by a learned potential and then loosely by DFT, which in a few left the potential's cell as it was.", "The states at the Fermi level are averaged over about 0.1 eV.", "The formation energy is relative to bcc Ba, fcc Sr (ferromagnetic in r²SCAN, unlike the real metal; the moments lower that metal by about 8 meV per Sr atom) and α-Ga.", "Our list of phases has no other structure of this formula, so none was compared.", "The relaxed crystal is itself among the listed phases, one from the Materials Project."], "structure": {"cell": {"a": 4.357, "c": 9.943}, "sites": [["Ba", "1a", 0, 0, 0], ["Sr", "1b", 0, 0, 0.5], ["Ga", "4h", "1/3", "2/3", 0.26]], "relaxed_in": "r²SCAN", "before_relaxation": {"source": "a calculated one from the Materials Project", "space_group": "P6/mmm", "cell": {"a": 4.35, "c": 9.997}, "sites": [["Ba", "1a", 0, 0, 0], ["Sr", "1b", 0, 0, 0.5], ["Ga", "4h", "1/3", "2/3", 0.2605]]}}, "values": {"formation_energy_eV_per_atom": -0.588, "energy_above_hull_meV_per_atom": 2, "cohesive_energy_eV_per_atom": 3.12, "band_gap_eV": 0.0, "states_at_fermi_level_per_eV_per_atom": 0.5, "unenhanced_sommerfeld_coefficient_mJ_per_K2_per_mol_of_atoms": 1.17, "density_g_per_cm3": 5.12, "volume_Å3_per_atom": 27.25, "magnetic_order": "none", "dimensions_of_bonding": 3, "is_polar": false, "nearest_neighbours_Å": {"Ga–Ga": 2.52, "Sr–Ga": 3.47, "Ba–Ga": 3.61}, "neighbours": {"Ba": "12 Ga at 3.61 Å and 6 Ba at 4.36 Å", "Sr": "12 Ga at 3.47 Å", "Ga": "3 Ga at 2.52 Å, 3 Sr at 3.47 Å and 3 Ba at 3.61 Å"}, "lowest_mixture_of_other_formulas": [{"formula": "BaGa2", "space_group": "P6/mmm", "share_of_atoms": 0.5, "formation_energy_eV_per_atom": -0.577, "structure_is_from": "the Materials Project"}, {"formula": "SrGa2", "space_group": "P6/mmm", "share_of_atoms": 0.5, "formation_energy_eV_per_atom": -0.602, "structure_is_from": "the Materials Project"}], "energy_above_that_mixture_meV_per_atom": 2}, "notes_on_the_results": {"notes": ["No moments survive from a start with parallel spins."]}, "run_times": {"relaxation_and_ground_state": ["r²SCAN single point, 4 runs (6 atoms): from 7 s (256 k-points, light settings) to 16 s (720 k-points) on 4 vCPUs (AMD EPYC), summing to 42 s.", "r²SCAN relaxation (6 atoms, 324 k-points, 4 steps): 14 s on 4 vCPUs (AMD EPYC).", "r²SCAN single point with band energies (6 atoms, 324 k-points, bands at 128 k-points): 19 s on 4 vCPUs (AMD EPYC).", "Together these used 5.0 vCPU-minutes."]}}